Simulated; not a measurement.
{"formula": "HfW2Fe9", "space_group": "R-3m", "property": "orbital make-up of the electronic states", "method": {"name": "r²SCAN, with Löwdin's projections of the states", "program": "our DFT code", "known_error": "In our tests on 61 crystals, our DFT code and VASP agreed within 0.05 eV on a centre and 1 point on a share nine times in ten, but another choice of orbitals often changes a share by 10 to 60% of itself, and typically moves a centre by 0.1 eV, or by 0.3 for an early metal's d and 0.7 for a metal's p."}, "notes": ["Our DFT code projects the states on free atoms' orbitals, made orthogonal by Löwdin's method, and our own script averages over energy, so counts and shares are approximate.", "A shell's centre is the mean energy of the middle 80% of its filled states, over all its element's atoms, and its marks are the means around their 10% and 90% points. Its count includes its share of the bonds, so a formally empty shell has one too.", "Energies are from the Fermi level, and states are counted down to −12 eV, or −17 for Hf 5d and W 5d. A shell may have gaps between its marks, so its centre is a mean and needn't be a level. Weight in a distant band can pull a mark far out, and the centre too.", "Densities of states are of both spins, and are converged to about 5%, except beside narrow peaks and in dips. Those at the Fermi level are averaged over about 0.1 eV, so beside a steep edge they take in its tail.", "The rest of the states lies in shells that aren't named, such as most elements' outer s, or in no orbital, as between the atoms. Most metals' empty p shells aren't projected on, so their neighbours' counts and shares take in part of that weight.", "These states are calculated without spin–orbit coupling, which would split Hf 5d and W 5d.", "The remaining notes are on the crystal's structure and ground state.", "r²SCAN puts the magnetic metals Cr, Fe and Co too low in energy beside many of their compounds, so one that has been made can seem unstable, most of all where that element is among its competing phases.", "r²SCAN can give a metal moments that are too large, or that the real one lacks, and can choose the wrong order."], "structure": {"cell": {"a": 4.81, "c": 23.569}, "sites": [["Hf", "3a", 0, 0, 0], ["W", "6c", 0, 0, 0.1477], ["Fe", "3b", 0, 0, 0.5], ["Fe", "6c", 0, 0, 0.3332], ["Fe", "18h", 0.1654, 0.8346, 0.2481]], "relaxed_in": "r²SCAN", "starting_structure": "a calculated one from the Alexandria database"}, "values": {"filled_shells": {"Hf 5d": {"electrons_per_atom": 3.1, "centre_eV": -2.64, "lower_mark_eV": -5.0, "upper_mark_eV": -0.9}, "W 5d": {"electrons_per_atom": 5.1, "centre_eV": -2.6, "lower_mark_eV": -5.0, "upper_mark_eV": -0.5}, "Fe 3d": {"electrons_per_atom": 6.8, "centre_eV": -2.66, "lower_mark_eV": -4.7, "upper_mark_eV": -0.9}}, "states_at_the_fermi_level_per_eV_per_atom": 0.57, "mean_states_per_eV_per_atom_in_ranges_from_the_fermi_level": {"−1.5 to 0 eV": 1.08, "−0.3 to 0 eV": 0.56, "0 to 0.3 eV": 0.71, "0 to 1.5 eV": 0.81}, "shares_at_the_fermi_level_percent": {"Fe 3d": 57, "W 5d": 25, "Hf 5d": 5, "the rest": 13}, "states_at_the_fermi_level_per_eV_per_atom_of_its_element": {"Hf 5d": 0.32, "W 5d": 0.86, "Fe 3d": 0.43}}, "ground_state": {"method": "r²SCAN", "program": "our DFT code", "energy_above_hull_meV_per_atom": 139, "magnetic_order": "ferromagnetic"}, "notes_on_the_results": {"notes": ["Within 1.5 eV of the Fermi level the density of states, per eV and atom and averaged over about 0.1 eV, is highest (1.66) at −1.25 eV. Within 1.5 eV of the Fermi level it is lowest (0.54) at −0.30 eV."]}, "run_times": {"this_property": ["Our DFT code, r²SCAN single point with density of states (12 atoms, 9×9×9 k-mesh, 16×16×16 k-mesh for the density of states, spin-polarised): 3.2 min on 16 vCPUs (Intel Xeon)."]}}